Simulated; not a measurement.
{"formula": "HfPd3", "space_group": "P6_3/mmc", "property": "relaxed structure and ground state", "method": {"name": "r²SCAN+D3", "program": "dft", "in_general": "The crystal is relaxed with density functional theory in a plane-wave PAW code, using r²SCAN+D3, with spin. That is r²SCAN, a meta-GGA functional, with the D3(BJ) correction for dispersion forces. DFT starts from a learned potential's guess (PET-MAD or PET-OMat) where that lies near the starting structure, and from the starting structure too where the guess goes far. A few collinear magnetic orders are tried wherever a moment survives, and the relaxation keeps the starting symmetry unless such an order lowers it. All this is at 0 K, for perfectly ordered crystals, without zero-point energy, spin–orbit coupling or a Hubbard U. D3 adds an attraction between pairs of atoms, whose strength goes by their elements and their numbers of neighbours. It is used with Becke–Johnson damping and without its three-body term. D4 has one, but its pair terms differ too, since they depend on charges and have other fitted numbers. In the binding between layers, chains or molecules, that difference outweighed the triples in about half of 38 crystals that we compared. For some elements the pairs' strength can change abruptly with the number of neighbours, which put steps of up to 75 meV per atom in the energies of their measured crystals as we scaled the cells. Such steps turned up with Cr, Mn, Fe, Co, Ni, Ge, Mo, Tc, Ru, Pd, In, Sn, W, Re, Tl and Pb, though seldom with some of them."}, "notes": ["The dispersion term of r²SCAN+D3 can change abruptly with an atom's number of neighbours. As we scaled measured crystals' cells, this put steps of up to 2 meV per atom in the energies of some with Pd. We didn't check this crystal or its elements' references for such a step. One could make its cell and energy wrong."], "values": {"volume_Å3_per_atom": 15.53, "density_g_per_cm3": 13.3, "formation_energy_eV_per_atom": -0.893, "band_gap_eV": 0.0, "magnetic_order": "none"}, "structure": {"cell": {"a": 5.591, "c": 9.179}, "sites": [["Hf", "2a", 0, 0, 0], ["Hf", "2c", "1/3", "2/3", 0.25], ["Pd", "6g", 0.5, 0, 0], ["Pd", "6h", 0.8309, 0.6618, 0.25]], "relaxed_in": "r²SCAN+D3", "starting_structure": "a measured one from the Crystallography Open Database", "before_relaxation": {"space_group": "P6_3/mmc", "cell": {"a": 5.595, "c": 9.192}, "sites": [["Hf", "2a", 0, 0, 0], ["Hf", "2c", "1/3", "2/3", 0.25], ["Pd", "6g", 0.5, 0, 0], ["Pd", "6h", 0.833, 0.666, 0.25]]}}, "measured": ["Measured at an unlisted temperature: a = 5.595 Å and c = 9.192 Å (Transactions of the Metallurgical Society of AIME 215, 976, 1959; COD 1523506). The relaxed volume is 0.3% smaller. In the measured cell, the relaxed fractional coordinates put every atom within 0.02 Å of its measured place."], "notes_on_the_results": {"notes": ["Relaxed HfPd₃: space group P6_3/mmc, 16 atoms in the primitive cell, 15.53 Å³ per atom, 13.30 g/cm³", "Neighbours: Hf1 has 12 Pd (6 at 2.80 and 6 at 2.82 Å) [cuboctahedron]. Hf2 has 12 Pd (6 at 2.80 and 6 at 2.81 Å) [anticuboctahedron]. Pd1 has 4 Hf (2 at 2.80 and 2 at 2.81 Å) and 8 Pd at 2.80 Å [cuboctahedron]. Pd2 has 8 Pd (2 at 2.75, 4 at 2.80 and 2 at 2.84 Å) and 4 Hf (2 at 2.80 and 2 at 2.82 Å) [anticuboctahedron]. The shortest Hf–Hf distance is 3.96 Å.", "Formation energy: −0.893 eV per atom, from hcp Hf (space group P6_3/mmc) and fcc Pd (space group Fm-3m, ferromagnetic in r²SCAN+D3, unlike the real metal; the moments lower it by about 10 meV per atom).", "Magnetism: no moments. No lower state came from starting with parallel spins.", "Band gap (r²SCAN+D3): none, so it is a metal. Its electrons could fill whole bands, but these overlap the next by at least 1.12 eV. The density of states at the Fermi level, averaged over about 0.1 eV, is 0.15 per eV per atom."]}, "run_times": {"this_calculation": ["r²SCAN+D3 single point, 5 runs (16 atoms): from 18 s (196 k-points, light settings) to 40 s (196 k-points, spin-polarised, light settings) on 4 vCPUs (Intel Xeon), summing to 2.5 min.", "r²SCAN+D3 relaxation (16 atoms, 196 k-points, 6 steps): 9 s on 16 vCPUs (AMD EPYC).", "r²SCAN+D3 single point with band energies (16 atoms, 245 k-points, bands at 90 k-points): 14 s on 16 vCPUs (Intel Xeon).", "s-dftd3, D3 dispersion energies at several volumes (16 atoms): 2 s on 4 vCPUs (AMD EPYC).", "Together these used 16 vCPU-minutes."]}}